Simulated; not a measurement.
{"formula": "Ba2AuF6", "space_group": "Cmce", "property": "refractive index and optical absorption", "method": {"name": "r²SCAN by independent particles, moved to HSE06's gap, without excitons, local fields, phonons or spin–orbit coupling", "program": "dft", "known_error": "We have no test on magnets, and in our tests on 54 other crystals with direct gaps over 1.2 eV, it missed the refractive index measured below the gap by 3% on average."}, "notes": ["In a magnet one shift for all transitions is crude, and those within an ion's own shell, which colour many such crystals, are missing. If p, d or f levels of Au form a band edge, spin–orbit coupling mixes them, which can brighten a weak or forbidden transition, though not one that parity forbids, and can shrink the spread between polarisations.", "Spin–orbit coupling, which is left out, narrows the band gap by an estimated 0.07 eV, and may move the onsets by as much.", "The onsets share the error of HSE06's gap. We have no test on such magnets, and in our tests on 44 magnetic insulators of 3d metals HSE06 missed the measured gap by 0.7 eV on average.", "Coordinates of k are in the reciprocal axes of the conventional cell.", "The remaining notes are on the crystal's structure and ground state.", "r²SCAN can choose the wrong magnetic order, or give one to a crystal that really has none."], "caution": "The crystal's structure or ground state is in some doubt; see the notes after the results.", "values": {"refractive_index_at_long_wavelengths": 1.65, "electronic_permittivity": 2.71, "refractive_index_at_589_nm": 1.67, "refractive_index_at_589_nm_by_polarisation": {"along a": 1.68, "along b": 1.69, "along c": 1.63}, "birefringence_at_long_wavelengths": 0.057, "birefringence_at_589_nm": 0.065, "abbe_number": 42, "onset_of_direct_absorption_at_1_per_μm_eV": 4.23, "onset_above_band_gap_eV": 1.55, "onset_of_direct_absorption_at_10_per_μm_eV": 4.34, "direct_absorption_at_589_nm_per_μm": 0, "efficiency_of_an_ideal_solar_cell_0.5_μm_thick_by_direct_absorption_percent": 0.0}, "structure": {"cell": {"a": 15.114, "b": 6.602, "c": 6.112}, "sites": [["Ba", "8d", 0.3403, 0, 0], ["Au", "4a", 0, 0, 0], ["F", "8d", 0.137, 0, 0], ["F", "8e", 0.25, 0.2484, 0.25], ["F", "8f", 0, 0.1891, 0.5869]], "relaxed_in": "r²SCAN", "starting_structure": "a guess, made by putting other elements into another crystal's structure, and relaxing or resizing it with learned potentials"}, "ground_state": {"method": "r²SCAN", "program": "dft", "energy_above_hull_meV_per_atom": 79, "magnetic_order": "ferromagnetic", "kind_of_order_is_decided_in_this_method": false}, "notes_on_the_results": {"notes": ["Every transition is moved up by 1.44 eV, which makes the least direct gap 4.22 eV, as in HSE06. The band gap in HSE06 is 2.68 eV, and without a phonon or the flip of a spin nothing is absorbed between the two.", "The transition across r²SCAN's least direct gap, at the zone-boundary point k = (1, 0, 0), is forbidden or nearly so: its Kane energy 2|p|²/m is under 0.01 eV. The first transition at that point whose mean Kane energy is 1 eV or more lies 1.97 eV higher.", "Some polarisation reaches 1 per μm at 4.22 eV, and at 5.67 eV all of them do, a spread of 1.45 eV. By axis, it is first reached at 5.67 eV along a, 4.24 eV along b and 4.22 eV along c. In between, the strongest absorption falls back to 0.46 per μm, at 4.68 eV.", "Up to 11 eV, the mean ε₂, smoothed by 0.1 eV, has peaks of 0.82 at 4.4 eV, 0.87 at 6.1 eV, 2.1 at 7.4 eV and 1.7 at 9.7 eV.", "Sunlight (AM1.5G) offers 4.2 mA/cm² above the band gap of 2.68 eV, of which a film 500 nm thick on a mirror, with no reflection at its front, absorbs 0.0 by direct transitions. With only the radiative loss of a perfect absorber with that gap, a film's efficiency would be 0.0%.", "The remaining notes are on the crystal's structure and ground state.", "The magnetic order is undecided, since the lowest states are too close to rank with confidence.", "Without a U, the gap in r²SCAN of a compound with moments on an open d shell can be several times too narrow."]}, "run_times": {"this_property": ["HSE06 single point with band energies (18 atoms, 32 k-points, bands at 3 k-points, spin-polarised): 45 s on 16 vCPUs (AMD EPYC).", "r²SCAN single point with independent-particle optics (18 atoms, 120 k-points, 60-point k-mesh for the optics, 164 bands, k·p interpolation between the k-points, spin-polarised): 48 s on 16 vCPUs (AMD EPYC).", "r²SCAN single point with independent-particle optics (18 atoms, 120 k-points, 1 k-point for the optics, 51 empty bands, spin-polarised): 22 s on 16 vCPUs (AMD EPYC).", "Together these used 31 vCPU-minutes."]}}